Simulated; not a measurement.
{"material": "ZrO2 with Mg on 3.12% of the cation sites and compensating vacancies on 1.56% of the O sites, as a (001) film at -2% biaxial strain", "wanted": "its permittivity, stiffness and piezoelectric constants", "series": ["Fluorite oxides with 1 Mg on cation sites and 1 anion vacancy, in a cell of 32 formula units, as a (001) film at -2% strain: the host changes", "ZrO2 with 1 X on cation sites and 1 anion vacancy, in a cell of 32 formula units, as a (001) film at -2% strain: the element X changes", "ZrO2 with 1 Mg on cation sites and 1 anion vacancy, in a cell of 32 formula units, as a (001) film: the strain changes", "ZrO2 with n Mg on cation sites and n anion vacancies, in a cell of 32 formula units, as a (001) film at -2% strain: the number n changes"], "method": "Plane-wave PAW DFT in our DFT code, at 0 K, in a neutral periodic cell of 32 formula units, Zr31MgO63, with a smooth cutoff centred at 570 eV (510 in HSE06). Structures were searched with the learned potential PET-MAD, and relaxed on the forces of r²SCAN+rVV10. The cations are in one fixed quasi-random arrangement. Vacancies and guest anions are on the lowest sites that a search of each stress-free phase found. The search for the tetragonal phase leans against forms in which Hf and Zr lose their eighth bond, so such a form can lie lower. The film is a bulk cell with no surfaces, whose plane is held at this strain from the same composition's stress-free polar phase (positive is tensile). It can stretch and shear out of that plane. The other phases are clamped to that plane, each in the lowest of the orientations that fit it best. One that wasn't found may last in an orientation that fits less well. Values in r²SCAN, PBEsol and LDA are each relaxed again in that functional, on its own lattice. Gaps are between the last filled and the first empty level on four k-points that include Γ, after a search for lower electronic states, and HSE06's are on the r²SCAN+rVV10 structures. Optical permittivities and Born charges are by perturbation theory, on k-points that our DFT code refines. The ions' harmonic response, the stiffness and the Berry phases are by finite differences on the k-point (¼, ¼, ¼).", "definitions": "Permittivities are relative and at fixed strain, stiffnesses are at fixed field, and piezoelectric constants are the proper ones. All are those of one domain, with no part from moving walls, hopping defects or a change of phase. Axes 1, 2 and 3 are x, y and z, which lie along or near each cell's a, b and c. In the polar phase a is the long axis, and c points along the polarisation as counted from the fluorite structure. The tetragonal phase has a cell like the fluorite's, and its fourfold axis is that of its largest shift, which is usually a. d33f is along the normal of the film, with the plane across it clamped. A mean is a third of the trace. Stiffnesses are the slopes of the stress in the strained state, and C13 is that of σ3. The effective polar frequency is that at which one vibration with all the Born charges' strength would give the ions' part of the permittivity. The shifts are means along axis 3, for a field or a strain along it, and linearity is tested only there. Coordinations are Hoppe's effective ones.", "known_errors": ["Mean errors of r²SCAN+rVV10 against measurements at room temperature, with marks that were set beforehand: monoclinic and polar fluorites' static permittivity, 17% on 4 values (mark 25%); bulk yttria-stabilised zirconia's static permittivity, 21% on 4 values (mark 20%) and 44% on 1 change with doping, which misses; doped tetragonal and cubic films' static permittivity, 41% on 6 values (mark 25%), which misses; yttria-stabilised zirconia's optical permittivity, 9% on 1 value (mark 10%).", "For HfO2 and its alloys alone, the sizes were off by these amounts: static permittivity −31 to +145% (8 values).", "For ZrO2 and its alloys alone, the sizes were off by these amounts: static permittivity −11 to +27% (6 values); optical permittivity +9% (1 value).", "Laboratories differ by up to about half on these permittivities. Stiffnesses, piezoelectric constants, strained films and uncompensated vacancies weren't checked against measurements.", "Against denser k-meshes, in one or two doped cells, the semilocal permittivities, stiffnesses and e33 moved by 0.2% at most, and the shears' e by under 2%, but the one k-point splits tetragonal HfO2's two equal principal values by up to 6%.", "In 16 polar cells VASP, along our DFT code's patterns of shifts, differed on average by 2.9% in the ions' part of ε33, 3.7% in e33 and 0.6% in C33.", "In 3 doped hafnias, the standard deviation between two or three quasi-random arrangements was 0 to 2% in the monoclinic phase's mean static permittivity, 1 to 5% in the polar one's, 18 to 39% in the tetragonal one's and 7 to 43% in e33.", "In 5 doped zirconias, the standard deviation between two or three quasi-random arrangements was 0 to 1% in the monoclinic phase's mean static permittivity, 1 to 10% in the polar one's, 2 to 7% in the tetragonal one's and 3 to 32% in e33."], "doubts": ["Some of these results are doubtful; see the notes after them."], "phases": {"polar orthorhombic (Pca2₁)": {"mean_static_permittivity": {"r²SCAN+rVV10": 23.6, "r²SCAN": 24.1, "PBEsol": 24.8, "LDA": 23.7}, "static_permittivity_normal_to_the_film": {"r²SCAN+rVV10": 27.2, "r²SCAN": 27.6, "PBEsol": 27.9, "LDA": 27.1}, "static_permittivity_11_22_33": {"r²SCAN+rVV10": [19.8, 23.8, 27.2], "r²SCAN": [20.3, 24.4, 27.6], "PBEsol": [20.9, 25.5, 27.9], "LDA": [19.8, 24.3, 27.1]}, "mean_optical_permittivity": {"r²SCAN+rVV10": 4.99, "r²SCAN": 4.97, "PBEsol": 5.44, "LDA": 5.42}, "e33_C_per_m2": {"r²SCAN+rVV10": -0.74, "r²SCAN": -0.53, "PBEsol": -0.67, "LDA": -0.95}, "e31_C_per_m2": {"r²SCAN+rVV10": -0.56, "r²SCAN": -0.73, "PBEsol": -0.47, "LDA": -0.11}, "e32_C_per_m2": {"r²SCAN+rVV10": -1.95, "r²SCAN": -1.87, "PBEsol": -1.83, "LDA": -1.87}, "e15_C_per_m2": {"r²SCAN+rVV10": -0.03, "r²SCAN": -0.06, "PBEsol": -0.02, "LDA": 0.05}, "e24_C_per_m2": {"r²SCAN+rVV10": 0.86, "r²SCAN": 0.85, "PBEsol": 0.9, "LDA": 0.96}, "d33f_pm_per_V": {"r²SCAN+rVV10": -1.82, "r²SCAN": -1.3, "PBEsol": -1.71, "LDA": -2.3}, "C11_C22_C33_GPa": {"r²SCAN+rVV10": [424, 382, 405], "r²SCAN": [412, 385, 406], "PBEsol": [409, 371, 393], "LDA": [430, 389, 412]}, "C23_C13_C12_GPa": {"r²SCAN+rVV10": [147, 134, 193], "r²SCAN": [146, 128, 184], "PBEsol": [145, 134, 189], "LDA": [154, 148, 208]}, "C44_C55_C66_GPa": {"r²SCAN+rVV10": [84, 92, 132], "r²SCAN": [83, 88, 129], "PBEsol": [78, 86, 126], "LDA": [80, 92, 132]}, "gap_eV": {"r²SCAN+rVV10": 4.03, "r²SCAN": 4.09, "PBEsol": 3.6, "LDA": 3.58, "HSE06": 5.17}, "lattice_constants_A": {"r²SCAN+rVV10": [5.156, 4.957, 5.162], "r²SCAN": [5.171, 4.969, 5.173], "PBEsol": [5.143, 4.948, 5.151], "LDA": [5.099, 4.914, 5.115]}, "what_explains_them_in_r²SCAN+rVV10": {"angles_deg": [89.9, 90.2, 90.0], "volume_per_cation_site_A3": 32.98, "density_g_per_cm3": 6.073, "by_element": {"Mg": {"coordination": 5.7, "bond_A": 2.097, "bader_charge_e": 1.77, "mean_born_charge_e": 2.27, "shift_against_O_pm_per_MV_per_cm": 1.26, "shift_against_O_pm_per_percent_of_strain": -1.08}, "Zr": {"coordination": 6.7, "bond_A": 2.128, "bader_charge_e": 2.68, "mean_born_charge_e": 5.35, "shift_against_O_pm_per_MV_per_cm": 0.91, "shift_against_O_pm_per_percent_of_strain": -0.73}, "O": {"coordination": 3.4, "bond_A": 2.125, "bader_charge_e": -1.35, "mean_born_charge_e": -2.67}}, "mean_stress_in_the_plane_GPa": -9.4, "anions'_mean_polar_shift_A": 0.29, "vacancies'_and_guest_anions'_sites": [{"what": "anion vacancy", "bonded_sites": ["Mg", "Zr", "Zr"], "nearest_dopant_A": 2.0}], "effective_polar_frequency_per_cm": 318, "ions'_part_of_the_permittivity_33": {"linear": 22.2, "between fields of ±1 MV/cm": 22.2}, "with_the_ions_clamped": {"e33_C_per_m2": 0.66, "C33_GPa": 434}, "ions'_part_of_e33_C_per_m2": {"linear": -1.39, "between strains of ±0.5%": -1.39}}}, "tetragonal (P4₂/nmc)": {"orientation": "It has its fourfold axis in the film's plane.", "mean_static_permittivity": {"r²SCAN+rVV10": 37.4, "r²SCAN": 41.6, "PBEsol": 40.2, "LDA": 34.2}, "static_permittivity_normal_to_the_film": {"r²SCAN+rVV10": 50.0, "r²SCAN": 57.5, "PBEsol": 53.7, "LDA": 43.1}, "static_permittivity's_principal_values": {"r²SCAN+rVV10": [19.1, 42.5, 50.5], "r²SCAN": [19.0, 47.7, 58.3], "PBEsol": [20.6, 45.8, 54.3], "LDA": [21.0, 38.3, 43.4]}, "mean_optical_permittivity": {"r²SCAN+rVV10": 5.05, "r²SCAN": 5.03, "PBEsol": 5.52, "LDA": 5.52}, "gap_eV": {"r²SCAN+rVV10": 4.43, "r²SCAN": 4.46, "PBEsol": 3.86, "LDA": 3.82, "HSE06": 5.55}, "lattice_constants_A": {"r²SCAN+rVV10": [5.156, 4.957, 5.116], "r²SCAN": [5.171, 4.969, 5.129], "PBEsol": [5.143, 4.948, 5.103], "LDA": [5.099, 4.914, 5.06]}, "share_of_Hf_and_Zr_with_eight_bonds_of_those_that_vacancies_allow": {"r²SCAN+rVV10": 1.0, "r²SCAN": 1.0, "PBEsol": 1.0, "LDA": 1.0}, "what_explains_them_in_r²SCAN+rVV10": {"angles_deg": [89.8, 90.1, 90.0], "volume_per_cation_site_A3": 32.69, "density_g_per_cm3": 6.127, "by_element": {"Mg": {"coordination": 5.5, "bond_A": 2.106, "bader_charge_e": 1.77, "mean_born_charge_e": 2.33, "shift_against_O_pm_per_MV_per_cm": 2.4}, "Zr": {"coordination": 6.9, "bond_A": 2.148, "bader_charge_e": 2.69, "mean_born_charge_e": 5.43, "shift_against_O_pm_per_MV_per_cm": 1.66}, "O": {"coordination": 3.5, "bond_A": 2.148, "bader_charge_e": -1.35, "mean_born_charge_e": -2.71}}, "mean_stress_in_the_plane_GPa": -7.3, "anions'_mean_tetragonal_shift_along_a_b_c_A": [0.23, 0.01, 0.01], "vacancies'_and_guest_anions'_sites": [{"what": "anion vacancy", "bonded_sites": ["Mg", "Zr", "Zr", "Zr"], "nearest_dopant_A": 2.0}], "effective_polar_frequency_per_cm": 243, "ions'_part_of_the_permittivity_33": {"linear": 44.7, "between fields of ±1 MV/cm": 44.7}}}, "monoclinic (P2₁/c)": {"orientation": "It has its long axis (when stress-free) along the film's normal and its twofold axis in the film's plane.", "mean_static_permittivity": {"r²SCAN+rVV10": 18.3, "r²SCAN": 18.7, "PBEsol": 19.1, "LDA": 18.1}, "static_permittivity_normal_to_the_film": {"r²SCAN+rVV10": 15.8, "r²SCAN": 16.1, "PBEsol": 16.4, "LDA": 15.6}, "static_permittivity's_principal_values": {"r²SCAN+rVV10": [15.6, 19.4, 20.0], "r²SCAN": [15.9, 19.8, 20.3], "PBEsol": [16.2, 20.2, 20.9], "LDA": [15.4, 19.0, 19.9]}, "mean_optical_permittivity": {"r²SCAN+rVV10": 4.83, "r²SCAN": 4.8, "PBEsol": 5.25, "LDA": 5.24}, "gap_eV": {"r²SCAN+rVV10": 4.1, "r²SCAN": 4.14, "PBEsol": 3.63, "LDA": 3.62, "HSE06": 5.24}, "lattice_constants_A": {"r²SCAN+rVV10": [5.156, 4.957, 5.377], "r²SCAN": [5.171, 4.969, 5.405], "PBEsol": [5.143, 4.948, 5.377], "LDA": [5.099, 4.914, 5.332]}, "what_explains_them_in_r²SCAN+rVV10": {"angles_deg": [97.9, 90.0, 90.0], "volume_per_cation_site_A3": 34.03, "density_g_per_cm3": 5.886, "by_element": {"Mg": {"coordination": 5.7, "bond_A": 2.092, "bader_charge_e": 1.76, "mean_born_charge_e": 2.27, "shift_against_O_pm_per_MV_per_cm": 0.55}, "Zr": {"coordination": 6.6, "bond_A": 2.119, "bader_charge_e": 2.67, "mean_born_charge_e": 5.27, "shift_against_O_pm_per_MV_per_cm": 0.44}, "O": {"coordination": 3.4, "bond_A": 2.119, "bader_charge_e": -1.34, "mean_born_charge_e": -2.63}}, "mean_stress_in_the_plane_GPa": -9.4, "vacancies'_and_guest_anions'_sites": [{"what": "anion vacancy", "bonded_sites": ["Mg", "Zr", "Zr"], "nearest_dopant_A": 2.0}], "effective_polar_frequency_per_cm": 368, "ions'_part_of_the_permittivity_33": {"linear": 11.2, "between fields of ±1 MV/cm": 11.2}}}}, "changes": {"from": "ZrO2 with Mg on 3.12% of the cation sites and compensating vacancies on 1.56% of the O sites, as a (001) film at 0% biaxial strain", "the polar phase's static permittivity normal to the film": {"r²SCAN+rVV10": -0.2, "r²SCAN": -0.6, "PBEsol": -0.3, "LDA": 0.6, "methods_agree_on_the_sign": "no"}, "the polar phase's e33, in C/m²": {"r²SCAN+rVV10": 0.73, "r²SCAN": 0.78, "PBEsol": 0.71, "LDA": 0.66, "methods_agree_on_the_sign": "yes"}, "the polar phase's d33 with its plane clamped, in pm/V": {"r²SCAN+rVV10": 2.11, "r²SCAN": 2.2, "PBEsol": 2.12, "LDA": 1.99, "methods_agree_on_the_sign": "yes"}, "the tetragonal phase's static permittivity normal to the film, with its fourfold axis in the film's plane": {"r²SCAN+rVV10": -19.0, "r²SCAN": -25.5, "PBEsol": -24.1, "LDA": -14.1, "methods_agree_on_the_sign": "yes"}, "the monoclinic phase's static permittivity normal to the film, with its long axis (when stress-free) along the film's normal and its twofold axis in the film's plane": {"r²SCAN+rVV10": -0.5, "r²SCAN": -0.6, "PBEsol": -0.5, "LDA": -0.3, "methods_agree_on_the_sign": "yes"}}, "r²SCAN+rVV10_structure_of_the_polar_phase": {"cell_A": [[10.312, 0.0, 0.0], [0.0, 9.915, 0.0], [-0.029, 0.016, 10.323]], "fractional_positions": {"Mg": "0.9739 0.9704 0.9891", "Zr": "0.9828 0.9905 0.5040; 0.0147 0.7615 0.7536; 0.0144 0.7623 0.2504; 0.9855 0.4874 0.9988; 0.9830 0.4943 0.5029; 0.0146 0.2568 0.7484; 0.0090 0.2645 0.2643; 0.7683 0.9895 0.7522; 0.7718 0.9906 0.2464; 0.7353 0.7604 0.0017; 0.7332 0.7612 0.5007; 0.7664 0.4900 0.7520; 0.7650 0.4936 0.2484; 0.7392 0.2529 0.0028; 0.7329 0.2584 0.5005; 0.4823 0.9889 0.0012; 0.4829 0.9902 0.5005; 0.5164 0.7604 0.7502; 0.5159 0.7621 0.2520; 0.4899 0.4944 0.9983; 0.4836 0.4913 0.4979; 0.5188 0.2591 0.7488; 0.5172 0.2588 0.2499; 0.2628 0.9875 0.7542; 0.2616 0.9894 0.2516; 0.2291 0.7636 0.0024; 0.2330 0.7603 0.5008; 0.2651 0.4951 0.7468; 0.2647 0.4919 0.2435; 0.2509 0.2632 0.9875; 0.2357 0.2597 0.4988", "O": "0.8662 0.8486 0.8732; 0.8802 0.8520 0.6249; 0.8687 0.8557 0.3762; 0.8750 0.8442 0.1274; 0.9367 0.5848 0.8183; 0.8140 0.5892 0.5691; 0.9334 0.5894 0.3192; 0.8139 0.5833 0.0626; 0.8708 0.3491 0.8765; 0.8804 0.3540 0.6252; 0.8665 0.3567 0.3777; 0.8864 0.3544 0.1281; 0.9363 0.0857 0.8087; 0.8130 0.0876 0.5676; 0.9354 0.0900 0.3246; 0.8424 0.0963 0.0747; 0.6170 0.8969 0.8767; 0.6303 0.8974 0.6255; 0.6188 0.8985 0.3750; 0.6302 0.8997 0.1249; 0.6839 0.6608 0.8171; 0.5630 0.6636 0.5649; 0.6837 0.6627 0.3179; 0.5646 0.6638 0.0705; 0.6210 0.3950 0.8743; 0.6315 0.3972 0.6240; 0.6177 0.3969 0.3737; 0.6355 0.3936 0.1235; 0.6843 0.1594 0.8210; 0.5642 0.1620 0.5680; 0.6863 0.1624 0.3159; 0.5681 0.1580 0.0685; 0.3683 0.8528 0.8765; 0.3796 0.8543 0.6265; 0.3684 0.8532 0.3761; 0.3787 0.8541 0.1258; 0.4360 0.5891 0.8154; 0.3147 0.5886 0.5661; 0.4328 0.5876 0.3133; 0.3127 0.5840 0.0623; 0.3737 0.3583 0.8691; 0.3823 0.3537 0.6221; 0.3661 0.3547 0.3702; 0.3883 0.3552 0.1198; 0.4299 0.0931 0.8242; 0.3138 0.0889 0.5701; 0.4326 0.0892 0.3184; 0.3039 0.0890 0.0683; 0.1180 0.8946 0.8770; 0.1300 0.8972 0.6268; 0.1179 0.8966 0.3778; 0.1264 0.8990 0.1268; 0.1843 0.6621 0.8195; 0.0654 0.6629 0.5700; 0.1857 0.6614 0.3179; 0.0692 0.6516 0.0764; 0.1222 0.3960 0.8736; 0.1323 0.3965 0.6230; 0.1170 0.4004 0.3735; 0.1306 0.3607 0.1193; 0.1817 0.1598 0.8241; 0.0646 0.1648 0.5640; 0.1803 0.1619 0.3144"}}, "notes_on_the_results": {"doubts": ["The methods disagree widely on the polar phase's e33, in C/m²: from -0.95 to -0.53."]}, "run_times": ["one phase's search with PET-MAD, and its r²SCAN+rVV10 relaxations in our DFT code, 3 runs (95 atoms): 528 to 604 s each on 4 vCPUs (AMD EPYC).", "one phase's search with PET-MAD, and its r²SCAN+rVV10 relaxations in our DFT code, 3 runs (95 atoms): 597 to 859 s each on 8 vCPUs (AMD EPYC).", "one phase's r²SCAN+rVV10 relaxations in our DFT code as a clamped film, with starts and steps from PET-MAD, 3 runs (95 atoms): 235 to 330 s each on 8 vCPUs (Intel Xeon).", "r²SCAN+rVV10 relaxations and responses to fields and strains, for 3 phases, in our DFT code (95 atoms): 2,243 s on 16 vCPUs (AMD EPYC).", "the phases relaxed again in r²SCAN, in our DFT code, with steps from PET-MAD (95 atoms): 201 s on 8 vCPUs (AMD EPYC).", "r²SCAN relaxations and responses to fields and strains, for 3 phases, in our DFT code (95 atoms): 2,284 s on 16 vCPUs (Intel Xeon).", "the phases relaxed again in PBEsol, in our DFT code, with steps from PET-MAD (95 atoms): 376 s on 8 vCPUs (Intel Xeon).", "PBEsol relaxations and responses to fields and strains, for 3 phases, in our DFT code (95 atoms): 2,702 s on 16 vCPUs (Intel Xeon).", "the phases relaxed again in LDA, in our DFT code, with steps from PET-MAD (95 atoms): 139 s on 8 vCPUs (AMD EPYC).", "LDA relaxations and responses to fields and strains, for 3 phases, in our DFT code (95 atoms): 817 s on 16 vCPUs (AMD EPYC).", "HSE06 single points in our DFT code, with a search for lower electronic states (95 atoms): 23 s on one H100."]}